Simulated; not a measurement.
{"formula": "Mg2Mn3CrS8", "space_group": "C2/m", "property": "lattice thermal conductivity", "of": {"temperature_K": 600}, "method": {"name": "the phonons' Boltzmann equation by relaxation times, with three-phonon and isotope scattering but none by electrons or spins, and wave-like tunnelling between branches, on forces from r²SCAN", "program": "The DFT code and phono3py 4.13, with our own scripts for the force constants", "known_error": "In our tests near 300 K, some in PBEsol, crystals that were too anharmonic for this method or had imaginary modes came out at 0.3 to 4 times the measured value."}, "notes": ["The crystal is taken as perfectly ordered, and any mixing of its elements on one kind of site, as in a solid solution, would usually lower the conductivity, and greatly if their masses differ widely.", "An element's sites are numbered in the order in which the structure lists them.", "The supercells' electrons are smeared by 0.2 eV, which weakens any anomaly that comes from the Fermi surface.", "Wavevectors q are in the reciprocal axes of the conventional cell.", "The remaining notes are on the crystal's structure and ground state.", "Without a U, r²SCAN can turn an insulating sulfide or selenide with moments into a metal, as r²SCAN did GaV₄S₈ in our tests, though most such metals had no gap in HSE06 either.", "r²SCAN can give a metal moments that are too large, or that the real one lacks, and can choose the wrong order."], "caution": "Some of these results are doubtful; see the notes after them.", "values": {"conductivity_W_per_m_K": null}, "structure": {"cell": {"a": 12.225, "b": 7.404, "c": 7.426, "beta": 127.06}, "sites": [["Mg", "4i", 0.3752, 0, 0.1251], ["Mn", "2a", 0, 0, 0], ["Mn", "4f", 0.25, 0.25, 0.5], ["Cr", "2c", 0, 0, 0.5], ["S", "4i", 0.2388, 0, 0.2609], ["S", "4i", 0.2463, 0, 0.7179], ["S", "8j", 0.0078, 0.2217, 0.2663]], "relaxed_in": "r²SCAN", "starting_structure": "a calculated one from the Materials Project"}, "ground_state": {"method": "r²SCAN", "program": "dft", "energy_above_hull_meV_per_atom": 56, "magnetic_order": "ferrimagnetic", "kind_of_order_is_decided_in_this_method": false}, "notes_on_the_results": {"notes": ["The conductivity isn't settled, since the fitted force constants give imaginary phonons, among them a long sound wave of 9i cm⁻¹ at q = (1/6, 0, −1/6) (in the Brillouin zone of C2/m), moving the atoms mostly along b, with 50% of its kinetic energy on S (25% on S3 and 13% on S1), 30% on Mn (19% on Mn2 and 11% on Mn1) and 10% on Cr, which may be the fit's error or a real instability.", "With the imaginary modes simply left out, phono3py gives 2.3 W/(m K) at 600 K, as a mean over directions, with principal values from 2.2 to 2.4. That is by relaxation times and tunnelling, and without four-phonon scattering. It may be far off, and counts as no value. In our test in DFT, five real crystals with modes of up to 110i cm⁻¹ came out at 0.3 to 1.9 times their measured conductivities.", "The forces are those of the ferrimagnetic state that was calculated, at 0 K. Heat that the spins carry is left out, and so is their scattering of phonons. That scattering would lower the lattice's part, above all where the spins are disordered. In r²SCAN the crystal has no gap, or one of under 0.1 eV. Heat that electrons carry, which is most of a good metal's, is left out, and so is their scattering of phonons. In our test, InAs, InSb and black phosphorus, whose calculated gaps are under 0.1 eV, came within 13% of their measured conductivities. Cu, TiC and θ-TaN came within 15% of the lattice's part in published calculations that have that scattering, but W was 4 times as high. Al was about 2 to 3.5 times as high as published even without it. TiN, HfN, TaC and NbC, which were checked for their high values, were 4 to 9 times as high as published lattice parts.", "Its harmonic spectrum, by frozen waves, leaves it unsettled whether any mode is imaginary. The lowest came out at 25i cm⁻¹ at q = (2/5, 0, −2/5).", "The remaining notes are on the crystal's structure and ground state.", "The crystal's relaxation began in space group R-3m with 14 atoms in the primitive cell, and didn't keep that symmetry.", "The magnetic order is undecided, since the runs disagree on how the lowest states rank.", "Against the structure on which the magnetic orders were first compared, the lowest one's relaxation strains the crystal by up to 5.1% and shifts atoms by up to 0.13 Å."]}, "run_times": {"this_property": ["Drawing of randomly displaced supercells: 2 s on 4 vCPUs (AMD EPYC).", "r²SCAN single point, 104 runs (spin-polarised): from 28 s (42 atoms, 24 k-points) to 2.7 min (70 atoms, 40 k-points) on 16 vCPUs (AMD EPYC), summing to 1.7 h.", "phono3py, harmonic phonons, after a fit of force constants to given forces (14 atoms, 490 q-points): 83 s on 16 vCPUs (AMD EPYC).", "phono3py, phonon Boltzmann transport by relaxation times with three-phonon scattering, after a fit of force constants to given forces (14 atoms, 490 q-points): 3.5 min on 16 vCPUs (AMD EPYC).", "Together these used 28 vCPU-hours."]}}